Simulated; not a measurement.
{"formula": "CaHI2", "space_group": "C2/m", "property": "Bader charges", "method": {"name": "r²SCAN+rVV10, with Bader's analysis of the density", "program": "our DFT code", "known_error": "In our tests on over 100 crystals, our DFT code's and VASP's mean charges of an element differed by 0.01 e in the median, and by about 0.3 e at most, in perchlorates, where our DFT code's match a calculation with all the electrons."}, "notes": ["A Bader charge is not an oxidation state: in a salt it's usually smaller, and in an alloy it also counts how the atoms share the space.", "Our own script averages the atoms' charges, and gives any maximum of the density on a bond between two like atoms of a non-metal or metalloid to those atoms.", "The values leave out spin–orbit coupling.", "The remaining notes are on the crystal's structure and ground state.", "The gap of a halide in r²SCAN+rVV10 is typically 25 to 35% too narrow, by our tests.", "With spin–orbit coupling a gap in r²SCAN+rVV10 is usually too narrow, so it needn't be nearer the real one than the gap without."], "caution": "The crystal's structure or ground state is in some doubt; see the notes after the results.", "structure": {"cell": {"a": 16.951, "b": 4.508, "c": 7.828, "beta": 116.6}, "sites": [["Ca", "4i", 0.2448, 1, 0.2453], ["H", "4i", 0.0011, 1, 0.9537], ["I", "4i", 0.1361, 1, 0.7973], ["I", "4i", 0.3665, 1, 0.6868]], "relaxed_in": "r²SCAN+rVV10", "starting_structure": "a calculated one from the Alexandria database"}, "values": {"mean_charges_e": {"Ca": 1.53, "H": -0.02, "I": -0.75}, "mean_basin_volumes_Å3": {"Ca": 14.6, "H": 8.2, "I": 54.0}}, "ground_state": {"method": "r²SCAN+rVV10", "program": "our DFT code", "energy_above_hull_meV_per_atom": 20, "magnetic_order": "none"}, "notes_on_the_results": {"notes": ["The basins leave out 2% of the cell, where the density is under 0.001 electrons per bohr³.", "The remaining notes are on the crystal's structure and ground state.", "The crystal's relaxation moved far from the starting structure.", "The crystal's relaxation began in space group P-1 with 8 atoms in the primitive cell, and ended within 0.03 Å of the higher symmetry of space group C2/m."]}, "run_times": {"this_property": ["Our DFT code, r²SCAN+rVV10 single point with Bader charges (8 atoms, 160 k-points): 10 s on 16 vCPUs (Intel Xeon)."]}}